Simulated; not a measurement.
{"property": "energy of a planar fault", "host": "Hf", "host_structure": "hcp", "fault": "I1 stacking fault on (0 0 0 1)", "condition": "+3% of normal strain", "series": ["The I1 stacking fault on (0 0 0 1) in hcp Hf, by normal strain"], "definition": "The energy is the excess over the perfect crystal, for each unit of the fault's area. The strain lies along the normal, with the plane's lattice held. Every functional's energy is at r²SCAN's constant normal stress, and counts the work done against that, which is most of the strain's effect, so their agreement on it says little.", "method": "r²SCAN, with plane waves and PAW, in a periodic cell of 9 atoms with no vacuum, and one fault in its 23 Å. The stacking defines the structure, so none was searched for. The atoms and the cell relaxed along the normal, keeping the threefold symmetry. The plane waves faded out smoothly about a cutoff of 330 eV, with Gaussian smearing of 0.2 eV, and energies are taken to zero width. It was relaxed on 19×19×3 (generalised) k-points, and its energy is on 35×35×5 (generalised). The DFT code's search for lower electronic states ran on each final structure, and included magnetic ones. PBEsol, RPBE and LDA repeated it as single points on r²SCAN's structures, at 300, 300 and 300 eV. The structures were scaled by 0.989 for PBEsol, 1.012 for RPBE and 0.977 for LDA, which brings the pure host to that functional's own volume. There is no spin–orbit coupling, and no vibration or temperature. Neighbours are listed out to 3.81 Å, or to 1.22 times the nearest one's distance if that is more.", "known_errors": "Against measured intrinsic faults in eight fcc metals, three of them from compilations, the median error was 7% (11 mJ/m²) in r²SCAN, 9% in PBEsol and 21% in RPBE. Other stackings weren't checked, nor any hcp metal but Co. Cells half as long again moved 14 faults' energies by 1.2 mJ/m² (0.5%) on average, and at most by 9 (2.5%). A metal's expansion is an estimate, corrected by the finer mesh's stress and a guessed stiffness, and can differ by 0.05 Å from its relaxed structure's. The effect of strain or of carriers hasn't been checked against measurements.", "fault_energy_mJ_per_m2": {"r2SCAN": 166, "PBEsol": 164, "RPBE": 137, "LDA": 179}, "agreement": "The methods agree on the sign. They span 42, or 26% of their mean size.", "at_the_fault_r2SCAN": {"energy_for_each_cell_of_the_plane_meV": 91.7, "area_of_that_cell_ang2": 8.86, "on_the_coarser_mesh_mJ_per_m2": 166, "expansion_along_the_normal_ang": 0.06, "layers_by_cubic_or_hexagonal_stacking": "hhhhchhhh", "nearest_inequivalent_atoms": [{"element": "Hf", "height_ang": -5.24, "stacking": "hexagonal", "neighbours_ang": "3 Hf at 3.174, 6 Hf at 3.199, 3 Hf at 3.212"}, {"element": "Hf", "height_ang": -2.61, "stacking": "hexagonal", "neighbours_ang": "9 Hf at 3.199, 3 Hf at 3.212"}, {"element": "Hf", "height_ang": 0.0, "stacking": "cubic", "neighbours_ang": "12 Hf at 3.199"}]}, "perfect_crystal_r2SCAN": {"space_group": "P6_3/mmc (194)", "unstrained_cell_to_which_the_indices_refer": {"a_ang": 3.198, "b_ang": 3.198, "c_ang": 5.047, "alpha": 90.0, "beta": 90.0, "gamma": 120.0}, "bulk_modulus_at_fixed_shape_and_sites_GPa": 110, "stress_xx_yy_zz_GPa_tension_positive": [1.8, 1.8, 5.7], "atoms": [{"element": "Hf", "neighbours_ang": "6 Hf at 3.188, 6 Hf at 3.199"}]}, "structure_r2SCAN": {"space_group": "R-3m (166)", "cell_ang": [[3.199, 0.0, 0.0], [1.599, 2.77, 0.0], [-1.599, 0.923, 23.456]], "atoms_ang": ["Hf 0.000 0.000 -0.037", "Hf 3.199 1.847 2.576", "Hf 1.599 2.770 5.157", "Hf 3.199 1.847 7.785", "Hf 1.599 2.770 10.397", "Hf 1.599 0.923 13.009", "Hf 1.599 2.770 15.636", "Hf 1.599 0.923 18.218", "Hf 1.599 2.770 20.830"]}, "run_times": ["r²SCAN relaxation of the perfect crystal, in the DFT code (2 atoms): 20 s on 8 vCPUs (AMD EPYC).", "r²SCAN relaxation of a fault, with single points of it and of the perfect crystal, in the DFT code (9 atoms): 433 s on 16 vCPUs (AMD EPYC 9755).", "PBEsol search for the perfect crystal's volume, in the DFT code (2 atoms): 12 s on 8 vCPUs (Intel Xeon).", "PBEsol single points on r²SCAN's structures, in the DFT code (9 atoms): 147 s on 16 vCPUs (AMD EPYC 9755).", "RPBE search for the perfect crystal's volume, in the DFT code (2 atoms): 15 s on 8 vCPUs (Intel Xeon).", "RPBE single points on r²SCAN's structures, in the DFT code (9 atoms): 122 s on 16 vCPUs (Intel Xeon 6975P-C).", "LDA search for the perfect crystal's volume, in the DFT code (2 atoms): 11 s on 8 vCPUs (Intel Xeon).", "LDA single points on r²SCAN's structures, in the DFT code (9 atoms): 153 s on 16 vCPUs (Intel Xeon 6975P-C)."]}